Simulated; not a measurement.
{"formula": "ScTiCoRh", "space_group": "P4mm", "property": "electric field gradients and quadrupole couplings", "method": {"name": "r²SCAN", "program": "dft", "known_error": "In our tests on 74 crystals, none a known magnet or with a U, 83 quadrupole couplings lay typically 10% from the measured ones, but small ones can be far off, and in four salts with nearly degenerate d orbitals Fe's Mössbauer splittings were mostly 1.6 to 3 times too large."}, "notes": ["The gradients are for atoms at rest. Vzz is the tensor's principal value of largest size. A coupling is the size of eQVzz/h, for the isotope's tabulated quadrupole moment Q (Stone, IAEA, INDC(NDS)-0833, 2021).", "The gradients are those of the magnetic state, whose order, uneven filling of the orbitals or slight distortion can give a site a gradient or an asymmetry that the structure's symmetry forbids. Where it makes a site's atoms differ, the largest is given. An NQR line leaves out the hyperfine field of that order, which would split it.", "The remaining notes are on the crystal's structure and ground state.", "r²SCAN puts the magnetic metals Cr, Fe and Co too low in energy beside many of their compounds, so one that has been made can seem unstable, most of all where that element is among its competing phases.", "r²SCAN can give a metal moments that are too large, or that the real one lacks, and can choose the wrong order."], "caution": "Some of these results are doubtful; see the notes after them.", "structure": {"cell": {"a": 3.085, "c": 6.343}, "sites": [["Sc", "1a", 0, 0, 0], ["Ti", "1a", 0, 0, 0.4825], ["Co", "1b", 0.5, 0.5, 0.2666], ["Rh", "1b", 0.5, 0.5, 0.7241]], "relaxed_in": "r²SCAN", "starting_structure": "a calculated one from the Alexandria database"}, "values": {"sites": {"Sc": {"Vzz_1e21_V_per_m2": -1.26, "asymmetry": 0.0, "Vzz_axis": "along c (towards a neighbouring Ti)", "isotope": "45Sc", "quadrupole_coupling_size_MHz": 6.68, "highest_NQR_line_MHz": 1.43}, "Ti": {"Vzz_1e21_V_per_m2": 0.23, "asymmetry": 0.0, "isotope": "49Ti", "quadrupole_coupling_size_MHz": 1.38, "highest_NQR_line_MHz": 0.296}, "Co": {"Vzz_1e21_V_per_m2": 1.28, "asymmetry": 0.0, "isotope": "59Co", "quadrupole_coupling_size_MHz": 13.0, "highest_NQR_line_MHz": 2.78}, "Rh": {"Vzz_1e21_V_per_m2": -1.03, "asymmetry": 0.0}}}, "ground_state": {"method": "r²SCAN", "program": "dft", "energy_above_hull_meV_per_atom": 76, "magnetic_order": "ferromagnetic"}, "notes_on_the_results": {"notes": ["At Ti, Co and Rh, a coarser mesh of k-points may change the gradient by up to a quarter, or by 0.04 × 10²¹ V/m² where it is small."]}, "run_times": {"this_property": ["r²SCAN single point with electric field gradients, 2 runs (4 atoms, spin-polarised): 58 s (6,084 k-points) and 1.9 min (16,224 k-points) on 16 vCPUs (AMD EPYC)."]}}